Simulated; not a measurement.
{"formula": "C4H6N2O", "space_group": "Fdd2", "property": "spin–orbit splittings at the band edges", "method": {"name": "r²SCAN with spin–orbit coupling", "program": "dft", "known_error": "In our tests on 11 semiconductors with no atom heavier than tellurium, r²SCAN's split-off energies were typically 5% under the measured ones (in Carrier and Wei, arXiv:cond-mat/0403409), while its gaps are usually too narrow, and its spin splittings have had only one test against measurement (Sakano et al., arXiv:1205.3005)."}, "notes": ["The bands, and so the gap, were made self-consistent with spin–orbit coupling, with no atom moved.", "The remaining notes are on the crystal's structure and ground state.", "In a crystal of molecules, the gap in r²SCAN+rVV10 was typically 35 to 45% narrower than by G₀W₀ in our tests."], "values": {"r²SCAN_gap_without_the_coupling_eV": 4.18, "r²SCAN_gap_with_the_coupling_eV": 4.18, "valence_top_at": "Γ", "conduction_bottom_at": "Γ", "valence_spin_splitting_meV": 0, "valence_spin_splitting_coefficient_α_eV_Å": "under 0.05", "conduction_spin_splitting_meV": 0, "conduction_spin_splitting_coefficient_α_eV_Å": "under 0.05"}, "structure": {"cell": {"a": 11.741, "b": 16.549, "c": 9.431}, "sites": [["C", "16b", -0.0017, 0.1847, 0], ["C", "16b", 0.0412, 0.1854, 0.5501], ["C", "16b", 0.0818, 0.1005, 0.5535], ["C", "16b", 0.0801, 0.2517, 0.4744], ["H", "16b", 0.0486, 0.0669, 0.4625], ["H", "16b", 0.0537, 0.0701, 0.6501], ["H", "16b", 0.1184, 0.3279, 0.1636], ["H", "16b", 0.0756, 0.3474, 0.7976], ["H", "16b", 0.1048, 0.4336, 0.3894], ["H", "16b", 0.0962, 0.0043, 0.1564], ["O", "16b", 0.0025, 0.1114, 0.9573], ["N", "16b", 0.0525, 0.2927, 0.1224], ["N", "16b", 0.0791, 0.2151, 0.0882]], "relaxed_in": "r²SCAN+rVV10", "starting_structure": "a measured one from the Crystallography Open Database"}, "ground_state": {"method": "r²SCAN+rVV10", "program": "dft", "energy_above_hull_meV_per_atom": 198, "magnetic_order": "none"}, "notes_on_the_results": {"notes": ["Without the coupling, neither edge is a threefold level that lies clear of the other bands, so no split-off energy is given.", "Spins at the valence edge: the band's two branches lie within 1 meV of each other. Near Γ they have no splitting that is linear in k, or one with a coefficient under 0.05 eV Å.", "Spins at the conduction edge: the band's two branches lie within 1 meV of each other. Near Γ they have no splitting that is linear in k, or one with a coefficient under 0.05 eV Å.", "The remaining notes are on the crystal's structure and ground state.", "Its volume ends 7% smaller than in the measured structure from which it began. The calculation leaves out thermal and zero-point expansion.", "Another structure of this formula, in space group C2/c, made of separate C₄H₆ON₂ molecules whose atoms are bonded differently, lies 5 meV per atom below the crystal."]}, "run_times": {"this_property": ["r²SCAN single point (52 atoms, 3×3×3 k-mesh): 22 s on 4 vCPUs (AMD EPYC).", "r²SCAN single point (52 atoms, 96 k-points): 16 s on 16 vCPUs (AMD EPYC).", "r²SCAN single point with band energies, 2 runs (52 atoms, 3×3×3 k-mesh): 9 s (bands at 9 k-points) and 17 s (bands at 31 k-points) on 16 vCPUs (AMD EPYC).", "r²SCAN+SOC single point with band energies (52 atoms, 3×3×3 k-mesh, with a search for the band edges over many further k-points): 58 s on 16 vCPUs (AMD EPYC).", "Together these used 28 vCPU-minutes."]}}